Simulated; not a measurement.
{"formula": "HfS3", "space_group": "P2_1/m", "property": "point defect", "of": {"defect": "O on S's site", "site": ["S", "2e", 0.7377, 0.25, 0.4466]}, "method": {"name": "HSE06 supercell at one k-point, with the atoms held where r²SCAN+rVV10 left them after a search in PBEsol, and corrected for its size", "program": "VASP 6.6.1, with our DFT code for the band gap and the permittivities, and pydefect 0.10.1 for the correction", "known_error": "This sort of defect wasn't checked systematically, but donors' levels deeper than 0.1 eV were 0.3 eV from measured ones on average, and anion vacancies' 0.5 eV."}, "notes": ["VASP then ran HSE06 on one of the defect's structures and on the perfect cell, with the atoms held. Those are the states that were stable in r²SCAN or might become so, and the hybrid hasn't tested any other charge. The valence-band top is the perfect cell's highest level, moved by r²SCAN's step from its k-point to the true top, and the gap of 2.0 eV is HSE06's by our DFT code. These values leave out spin–orbit coupling, which hardly changes the ground state's gap.", "An electron that might trap itself beside it wasn't sought. Only the nearest neighbours are listed, so longer bonds may be left out.", "The remaining notes are on the crystal's structure and ground state.", "The gap in r²SCAN+rVV10 is typically 20 to 30% too narrow, by our tests."], "structure": {"cell": {"a": 5.104, "b": 3.596, "c": 8.987, "beta": 97.43}, "sites": [["Hf", "2e", 0.2149, 0.25, 0.3453], ["S", "2e", 0.0302, 0.25, 0.8277], ["S", "2e", 0.6233, 0.25, 0.8301], ["S", "2e", 0.7377, 0.25, 0.4466]], "relaxed_in": "r²SCAN+rVV10", "starting_structure": "a calculated one from the Materials Project"}, "values": {"host_band_gap_eV": 1.97, "stable_charges": [0], "transition_levels": []}, "ground_state": {"method": "r²SCAN+rVV10", "program": "our DFT code", "energy_above_hull_meV_per_atom": 0, "magnetic_order": "none"}, "notes_on_the_results": {"notes": ["Charges from +2 to −2 were calculated, in a supercell of 48 atoms whose images lie 9.7 Å apart. There, at one k-point, VASP relaxed 17 defect structures with PBEsol, and then, with r²SCAN+rVV10, the best at each charge that the defect held. A relaxation stops, often at its first step in the second functional, once it is predicted to gain under 4 meV more in the first or 8 meV in the second, and that gain is counted. One that runs out of steps may have up to 50 meV left. The size correction (after Kumagai and Oba) uses a static permittivity of 5.8 to 14.6 by axis. Of three sites it is on the one that is lowest at a charge of 0, by 0.24 and 0.26 eV in PBEsol. Its other charges were started only there, and on another site its levels may differ.", "The defect is neutral at every Fermi level, with no level found in the gap. No positive state was found to be stable in the gap. No negative state was found to be stable in the gap.", "Counting from the valence-band top, the study from r²SCAN+rVV10's energies, in the same gap, has no level in the gap.", "At a charge of 0, it has 3 Hf at 2.11 to 2.30 Å, where S had 4 Hf at 2.58 to 2.71 Å, and lies 0.6 Å off the site."]}, "run_times": {"this_property": ["Our DFT code, r²SCAN single point, 2 runs (8 atoms): 3 s (60 k-points) and 7 s (252 k-points) on 4 vCPUs (AMD EPYC).", "Our DFT code, r²SCAN single point with band energies, 4 runs (8 atoms): from 4 s (60 k-points, bands at 11 k-points) to 10 s (120 k-points, bands at 4 k-points) on 4 vCPUs, summing to 27 s.", "Our DFT code, HSE06 single point with band energies (8 atoms, 96 k-points, bands at 4 k-points): 96 s on 16 vCPUs (Intel Xeon).", "Our DFT code, r²SCAN DFPT Γ-point phonons, permittivity and Born charges with their ground state (8 atoms, 96 k-points, 640-point k-mesh for the field's response in a reduced basis): 3.9 min on 16 vCPUs (AMD EPYC).", "pydefect, finite-size charge corrections, 14 runs: 2 to 3 s each on 4 vCPUs (Intel Xeon), summing to 29 s.", "Its runs, timed or not, include those on the perfect crystal, and the semilocal search for the defect's structures."]}}